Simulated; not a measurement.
{"title": "On β-ZrF₄(100), one Zr atom takes 2 NH₂ in exchange for the surface's halide", "sort": "ligand exchange", "process": "A model of a step in thermal atomic layer etching. Materials and reagents are varied systematically, so this pair needn't be a known or workable etch.", "surface": "β-ZrF₄(100). The reacting atom is one of the top Zr atoms, chosen for its low coordination. It starts with 6 F as neighbours, of which 1 F is terminal.", "notation": "Each energy is that of its equation's right side less the left, so it's negative where energy is released. What isn't in square brackets is a gas.", "series": [{"series": "On fluorides and fluorinated surfaces, a metal atom takes 2 NH₂ in exchange for the surface's halide", "what_changes": "the surface", "here": "β-ZrF₄(100)"}, {"series": "On β-ZrF₄(100), one Zr atom takes 2 of an anionic ligand in exchange for the surface's halide", "what_changes": "the ligand", "here": "NH₂"}, {"series": "On β-ZrF₄(100), one Zr atom takes one NH₂ after another", "what_changes": "their number", "here": 2}], "method": {"slab": "The slab was cut from the crystal, at r²SCAN+rVV10's lattice, as a stoichiometric and nonpolar one whose ending the learned potential PET-MAD chose. Both its sides were relaxed in r²SCAN+rVV10 before its lowest atoms were held. For this record DFT relaxed all but the 54 held atoms of the slab's 160 (Zr₃₂F₁₂₈), in a periodic cell of 12.59 by 12.59 Å at 75° (1.54 nm²) that is 32.5 Å high.", "dft": "Plane-wave PAW DFT in our DFT code, with a cutoff of 570 eV (around which the plane waves fade out), the Γ point alone, Gaussian smearing of 0.02 eV and a dipole correction. Each gas is one molecule in a box, at the same cutoff. Structures were converged on r²SCAN+rVV10's own forces, to 0.03 eV/Å unless a doubt says otherwise, by our optimiser, in which a learned potential only chooses the next point. Each energy is then a single point with a search for lower electronic states, magnetic ones included. The values in HSE06-D3(BJ), rev-vdW-DF2, RPBE and ωB97M-V are such single points on r²SCAN+rVV10's structures, and not those methods' own minima or saddles. RPBE has no dispersion term, so can put a state that dispersion binds, as it does a large adsorbed molecule, far too high.", "search": "Each changed surface was searched with the potential PET-MAD-S 1.6, learned from r²SCAN without spin, with D3(BJ) added, in 144 to 480 relaxations from random starts, short hot dynamics, ligands placed anew and hops of anions. Only forms in which every ligand is whole and bonded to the reacting atom, and no other metal atom has moved by over 1.6 Å, were counted. Those counts include a deeper search, from new starts and with more moves of anions, for the surface with 2 NH₂ on its Zr atom and 2 F fewer and the surface without its Zr atom and 4 F. The vacancy was also searched without the limit on moves, which gained 0.1 eV at most. Molecules' shapes and spins were searched with the learned potential OrbMol-v2. DFT relaxed the lowest one or few of each, and its own lowest is given. A lower form may exist.", "crystal": "The bulk crystal is ZrF₄ in the space group C2/c, relaxed in r²SCAN+rVV10, with a 3×3×4 mesh of k-points."}, "known_errors": ["This sort missed our check against the temperatures at which chlorosilanes and TiCl₄ begin to etch fluoride powders, which tests only an order. Over 17 cases, the energy of an atom's whole removal from one flat face in r²SCAN+rVV10 put 28 of 38 like pairs (74%) in the measured order, where the mark was 75% and chance gives 50%. Those cases rest on seven slabs, and no other ligand or sort of surface was tested.", "A search with twice the effort and another seed led DFT to a form of one of the changed surfaces over 0.1 eV lower in 11 of 46 repeated cases (by up to 1.33 eV). Those repeats were made without any deeper search. On halides, slabs with 1.5 to 2.1 times the atoms changed 12 cases' energies by 0.076 eV on average (2.1% of their mean size), and by at most 0.22. VASP, on the same structures and where it found the same total moments, changed 26 cases' energies by 0.035 eV on average (1.3% of their mean size), and by at most 0.18. A finer k-mesh changed 24 cases' energies by 0.007 eV on average (0.2% of their mean size), and by at most 0.08.", "With two or more ligands on the atom, one search alone can miss a far lower form. ", "Molecules and crystals passed our check of the changes between like cases, against measured or tabulated enthalpies, which include the vibrations that these energies lack. r²SCAN+rVV10's mean errors, with their shares of the enthalpies' mean size, were 0.17 eV (5%) for 19 sublimations of halides, 0.10 eV (9%) for 13 gaseous dimers and adducts, 0.31 eV (33%) for 9 gas reactions that each exchange two to four F for Cl (half of it from InF₃ alone) and 0.33 eV (35%) for 4 reactions that form gaseous acetylacetonates. In the first two groups its values mostly lie above the enthalpies. On r²SCAN+rVV10's structures the four shares were 4, 8, 50 and 52% in HSE06-D3(BJ); 11, 10, 39 and 46% in rev-vdW-DF2; 43, 42, 41 and 53% in RPBE; 4, 5, 35 and 24% in ωB97M-V.", "Energies are electronic ones, extrapolated to no smearing, with no zero-point, thermal or entropy terms and no spin–orbit coupling. They hold for this slab and coverage, and the slab's size wasn't varied for this case.", "These are differences between minima. No barrier was calculated, nor any decomposition of the ligands, and each gas is the one written molecule, though some would condense or form larger ones."], "values": [{"quantity": "energy to take up the last ligand from its acid", "definition": "[the surface with 1 NH₂ on its Zr atom and 1 F fewer] + NH₃ → [the surface with 2 NH₂ on its Zr atom and 2 F fewer] + HF", "eV": {"r²SCAN+rVV10": 0.95, "HSE06-D3(BJ)": 0.82, "rev-vdW-DF2": 0.9, "RPBE": 1.02, "ωB97M-V": 0.91}, "agreement": "The 4 methods with dispersion agree on the sign, and span 0.13 eV, or 14% of r²SCAN+rVV10's value. RPBE, without dispersion, has the same sign as r²SCAN+rVV10."}, {"quantity": "energy for the atom to leave with its ligands", "definition": "[the surface with 2 NH₂ on its Zr atom and 2 F fewer] → [the surface without its Zr atom and 4 F] + ZrF₂(NH₂)₂", "eV": {"r²SCAN+rVV10": 4.17, "HSE06-D3(BJ)": 3.89, "rev-vdW-DF2": 3.29, "RPBE": 1.18, "ωB97M-V": 4.21}, "agreement": "The 4 methods with dispersion agree on the sign, and span 0.92 eV, or 22% of r²SCAN+rVV10's value. RPBE, without dispersion, has the same sign as r²SCAN+rVV10."}, {"quantity": "energy for the atom to leave as its plain halide", "definition": "[the starting surface] → [the surface without its Zr atom and 4 F] + ZrF₄", "eV": {"r²SCAN+rVV10": 3.45, "HSE06-D3(BJ)": 3.1, "rev-vdW-DF2": 2.56, "RPBE": 0.65, "ωB97M-V": 3.49}, "agreement": "The 4 methods with dispersion agree on the sign, and span 0.93 eV, or 27% of r²SCAN+rVV10's value. RPBE, without dispersion, has the same sign as r²SCAN+rVV10."}, {"quantity": "energy of the whole removal from this site", "definition": "[the starting surface] + 2 NH₃ → [the surface without its Zr atom and 4 F] + ZrF₂(NH₂)₂ + 2 HF", "eV": {"r²SCAN+rVV10": 6.0, "HSE06-D3(BJ)": 5.49, "rev-vdW-DF2": 5.03, "RPBE": 3.19, "ωB97M-V": 5.96}, "agreement": "The 4 methods with dispersion agree on the sign, and span 0.97 eV, or 16% of r²SCAN+rVV10's value. RPBE, without dispersion, has the same sign as r²SCAN+rVV10."}, {"quantity": "energy of the whole removal from the bulk crystal", "definition": "[one Zr atom's share of the bulk crystal] + 2 NH₃ → ZrF₂(NH₂)₂ + 2 HF", "eV": {"r²SCAN+rVV10": 5.15, "HSE06-D3(BJ)": 4.68, "rev-vdW-DF2": 4.36, "RPBE": 2.92, "ωB97M-V": 5.09}, "agreement": "The 4 methods with dispersion agree on the sign, and span 0.79 eV, or 15% of r²SCAN+rVV10's value. RPBE, without dispersion, has the same sign as r²SCAN+rVV10."}], "notes": ["In the search for the surface with 2 NH₂ on its Zr atom and 2 F fewer, the learned potential met a form 0.94 eV below its own lowest, in which a ligand broke up or bonded to another atom than a metal's, and which DFT didn't calculate. That form was passed over, so the state may be metastable."], "states": {"about": "All of these are r²SCAN+rVV10's, unless a key names another method. An atom's number is its place in the cell, and a bonded neighbour is any atom within about 1.3 times the sum of the covalent radii. A slab's gap and edges are those of the whole thin slab at its k-points, surface states and underside included, so they aren't the material's own. Where a molecule has no bound empty level, its LUMO is a state of its box. The dipole is the whole cell's, and is positive where its positive end is on top. Numbers differ from state to state. Positions are those of the reacting atom, its ligands and their bonded neighbours, or of the atoms around a vacancy, with the vacuum along +z.", "each": [{"state": "the starting surface", "formula": "Zr₃₂F₁₂₈", "bonded_neighbours_Å": {"Zr25": "F143 1.87, F133 2.02, F110 2.03, F119 2.04, F124 2.05, F116 2.12"}, "bonds_that_tie_it_to_the_surface_Å": {"Zr25": [2.02, 2.03, 2.04, 2.05, 2.12]}, "bader_charges_e": {"Zr25": 2.88}, "gap_eV": {"r²SCAN+rVV10": 5.56, "HSE06-D3(BJ)": 7.06}, "band_edges_from_the_vacuum_eV": {"r²SCAN+rVV10": {"highest_filled": -10.82, "lowest_empty": -5.26}, "HSE06-D3(BJ)": {"highest_filled": -11.98, "lowest_empty": -4.92}}, "dipole_e_Å": 0.01, "positions_Å": "Zr25 15.18 11.83 17.91; F110 17.09 11.22 18.23; F116 15.98 12.85 16.23; F119 13.26 11.81 17.20; F124 15.23 10.32 16.52; F133 14.82 13.74 18.44; F143 14.66 11.03 19.52"}, {"state": "the surface with 1 NH₂ on its Zr atom and 1 F fewer", "formula": "Zr₃₂NH₂F₁₂₇", "other_starts_relaxed_by_dft_lie_higher_by_eV": [0.04, 0.36, 0.48], "bonded_neighbours_Å": {"Zr25": "F142 1.89, F132 2.02, F123 2.05, F118 2.09, F115 2.12, N160 2.20"}, "bonds_that_tie_it_to_the_surface_Å": {"Zr25": [2.02, 2.05, 2.09, 2.12]}, "ligands'_bonds_to_metal_atoms_Å": ["NH₂: N160–Zr21 2.32, N160–Zr25 2.20"], "rise_from_its_starting_place_Å": 0.01, "bader_charges_e": {"Zr25": 2.84, "N160": -1.36, "sum over the ligands": -0.56}, "gap_eV": {"r²SCAN+rVV10": 4.43, "HSE06-D3(BJ)": 5.63}, "dipole_e_Å": 0.21}, {"state": "the surface with 2 NH₂ on its Zr atom and 2 F fewer", "formula": "Zr₃₂N₂H₄F₁₂₆", "other_starts_relaxed_by_dft_lie_higher_by_eV": [0.0, 0.17, 0.34], "bonded_neighbours_Å": {"Zr25": "F141 1.89, F123 2.08, F118 2.08, F115 2.12, N162 2.19, N159 2.21"}, "bonds_that_tie_it_to_the_surface_Å": {"Zr25": [2.08, 2.08, 2.12]}, "ligands'_bonds_to_metal_atoms_Å": ["NH₂: N159–Zr21 2.30, N159–Zr25 2.21", "NH₂: N162–Zr24 2.33, N162–Zr25 2.19"], "rise_from_its_starting_place_Å": 0.04, "bader_charges_e": {"Zr25": 2.79, "N159": -1.37, "N162": -1.34, "sum over the ligands": -1.12}, "gap_eV": {"r²SCAN+rVV10": 4.4, "HSE06-D3(BJ)": 5.6}, "band_edges_from_the_vacuum_eV": {"r²SCAN+rVV10": {"highest_filled": -9.21, "lowest_empty": -4.81}, "HSE06-D3(BJ)": {"highest_filled": -10.05, "lowest_empty": -4.46}}, "dipole_e_Å": 0.39, "positions_Å": "Zr21 18.60 9.63 17.97; Zr24 13.86 15.72 17.95; Zr25 15.19 11.82 17.95; F115 16.11 12.90 16.37; F118 13.25 11.87 17.20; F123 15.29 10.38 16.45; F141 14.52 10.87 19.44; N159 17.19 11.29 18.71; H160 17.84 12.08 18.82; H161 17.00 10.96 19.66; N162 14.95 13.83 18.77; H163 14.48 13.74 19.68; H164 15.87 14.22 19.00"}, {"state": "NH₃", "formula": "NH₃", "bonded_neighbours_Å": {"H1": "N2 1.01"}, "bader_charges_e": {"H1": 0.35, "N2": -1.05}}, {"state": "HF", "formula": "HF", "bonded_neighbours_Å": {"H1": "F2 0.92"}, "bader_charges_e": {"H1": 0.72, "F2": -0.72}}, {"state": "the surface without its Zr atom and 4 F", "formula": "Zr₃₁F₁₂₄", "other_starts_relaxed_by_dft_lie_higher_by_eV": [0.0, 0.06, 0.11, 0.2], "bonded_neighbours_Å": {"F121": "Zr27 1.91", "F129": "Zr24 1.89", "F109": "Zr21 1.89", "Zr24": "F139 1.89, F129 1.89, F114 2.02, F115 2.12, F140 2.15, F120 2.17", "Zr21": "F109 1.89, F137 1.89, F138 2.05, F110 2.08, F112 2.13, F124 2.15", "Zr23": "F144 1.86, F111 2.04, F113 2.07, F116 2.07, F132 2.08, F123 2.09", "Zr26": "F89 2.03, F69 2.04, F120 2.05, F91 2.05, F67 2.09, F131 2.10, F128 2.11", "F116": "Zr23 2.07, Zr7 2.21"}, "gap_eV": {"r²SCAN+rVV10": 5.34, "HSE06-D3(BJ)": 6.87}, "dipole_e_Å": -0.05, "positions_Å": "Zr21 18.72 9.60 18.00; Zr23 11.12 11.19 16.97; Zr24 13.94 15.61 17.89; Zr26 16.74 14.57 15.05; F109 17.22 10.01 19.06; F116 12.07 10.85 15.17; F121 15.20 10.43 16.27; F129 13.27 13.93 18.42"}, {"state": "ZrF₂(NH₂)₂", "formula": "ZrN₂H₄F₂", "bonded_neighbours_Å": {"Zr1": "F2 1.92, F3 1.92, N7 2.03, N4 2.03"}, "bader_charges_e": {"Zr1": 2.6, "F2": -0.72, "F3": -0.72, "N4": -1.34, "N7": -1.34}, "homo_lumo_gap_eV": {"r²SCAN+rVV10": 5.22, "HSE06-D3(BJ)": 6.28}, "positions_Å": "Zr1 8.80 7.83 7.24; F2 9.06 9.26 5.99; F3 9.34 6.14 6.49; N4 9.94 8.20 8.89; H5 10.94 8.31 8.89; H6 9.61 8.31 9.84; N7 6.88 7.75 7.88; H8 6.23 8.53 7.89; H9 6.37 6.92 8.13"}, {"state": "ZrF₄", "formula": "ZrF₄", "bonded_neighbours_Å": {"Zr1": "F5 1.90, F3 1.90, F2 1.90, F4 1.90"}, "bader_charges_e": {"Zr1": 2.75, "F5": -0.69}}]}, "run_times": ["r²SCAN+rVV10 relaxation in our DFT code, with the learned potential PET-MAD choosing the steps, 19 runs (155 to 164 atoms): 52 to 462 s each on 16 vCPUs (AMD EPYC, Intel Xeon).", "r²SCAN+rVV10 single point in our DFT code, with a search for lower electronic states, 19 runs (155 to 164 atoms): 105 to 493 s each on 16 vCPUs (AMD EPYC, Intel Xeon, Intel Xeon 6975P-C).", "search for low forms with the learned potential PET-MAD and D3(BJ), 5 runs (155 to 164 atoms): 1,498 to 4,867 s each on 16 vCPUs (AMD EPYC, Intel Xeon).", "search for low forms with the learned potential PET-MAD and D3(BJ), 3 runs (155 to 160 atoms): 2,904 to 3,748 s each on 32 vCPUs (AMD EPYC).", "rev-vdW-DF2 single point in our DFT code, with a search for lower electronic states, 5 runs (155 to 164 atoms): 51 to 273 s each on 16 vCPUs (AMD EPYC, Intel Xeon).", "RPBE single point in our DFT code, with a search for lower electronic states, 5 runs (155 to 164 atoms): 42 to 69 s each on 16 vCPUs (AMD EPYC).", "HSE06-D3(BJ) single point in our DFT code, with a search for lower electronic states, 2 runs (155 to 160 atoms): 21 to 23 s each on one H200.", "ωB97M-V single point in our DFT code, with a search for lower electronic states (160 atoms): 59 s on one H200.", "HSE06-D3(BJ) single point in our DFT code, with a search for lower electronic states, 2 runs (162 to 164 atoms): 627 to 750 s each on 16 vCPUs (AMD EPYC).", "a run of our DFT code that needed more memory (162 atoms): 1,161 s on 16 vCPUs (AMD EPYC).", "ωB97M-V single point in our DFT code, with a search for lower electronic states, 4 runs (155 to 164 atoms): 62 to 80 s each on one H100.", "search for a molecule's low forms with the learned potential OrbMol-v2, 4 runs (2 to 9 atoms): 13 to 19 s each on 8 vCPUs (AMD EPYC, Intel Xeon).", "r²SCAN+rVV10 relaxation of a molecule in our DFT code, with the learned potential OrbMol-v2 choosing the steps, 4 runs (2 to 9 atoms): 12 to 175 s each on 16 vCPUs (AMD EPYC, Intel Xeon).", "r²SCAN+rVV10 single point of a molecule in our DFT code, with a search for lower electronic states, 4 runs (2 to 9 atoms): 32 to 150 s each on 8 vCPUs (AMD EPYC, Intel Xeon).", "rev-vdW-DF2 single point of a molecule in our DFT code, with a search for lower electronic states, 4 runs (2 to 9 atoms): 18 to 67 s each on 8 vCPUs (AMD EPYC, Intel Xeon).", "RPBE single point of a molecule in our DFT code, with a search for lower electronic states, 4 runs (2 to 9 atoms): 9 to 36 s each on 8 vCPUs (AMD EPYC, Intel Xeon).", "HSE06-D3(BJ) single point of a molecule in our DFT code, with a search for lower electronic states, 2 runs (2 to 4 atoms): 19 to 54 s each on 8 vCPUs (AMD EPYC, Intel Xeon).", "ωB97M-V single point of a molecule in our DFT code, with a search for lower electronic states, 2 runs (2 to 4 atoms): 66 to 191 s each on 8 vCPUs (AMD EPYC, Intel Xeon).", "HSE06-D3(BJ) single point in our DFT code, with a search for lower electronic states (155 atoms): 22 s on one H100.", "HSE06-D3(BJ) single point of a molecule in our DFT code, with a search for lower electronic states (9 atoms): 42 s on 16 vCPUs (Intel Xeon).", "ωB97M-V single point of a molecule in our DFT code, with a search for lower electronic states (9 atoms): 202 s on 16 vCPUs (AMD EPYC).", "HSE06-D3(BJ) single point of a molecule in our DFT code, with a search for lower electronic states (5 atoms): 12 s on one H200.", "ωB97M-V single point of a molecule in our DFT code, with a search for lower electronic states (5 atoms): 14 s on one H200.", "r²SCAN+rVV10 single point of the bulk crystal in our DFT code, with a search for lower electronic states (30 atoms): 18 s on 16 vCPUs (AMD EPYC).", "rev-vdW-DF2 single point of the bulk crystal in our DFT code, with a search for lower electronic states (30 atoms): 11 s on 16 vCPUs (AMD EPYC).", "RPBE single point of the bulk crystal in our DFT code, with a search for lower electronic states (30 atoms): 10 s on 16 vCPUs (AMD EPYC).", "HSE06-D3(BJ) single point of the bulk crystal in our DFT code, with a search for lower electronic states (30 atoms): 23 s on one H200.", "ωB97M-V single point of the bulk crystal in our DFT code, with a search for lower electronic states (30 atoms): 36 s on one H200."]}